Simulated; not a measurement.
{"formula": "Ti4Ta2C3S3", "space_group": "C2/c", "property": "electric field gradients and quadrupole couplings", "method": {"name": "r²SCAN", "program": "dft", "known_error": "In our tests on 74 crystals, 83 quadrupole couplings of various elements lay typically 10% from the measured ones, and within 25% four times in five, though small ones can be far off."}, "notes": ["The gradients are for atoms at rest. Vzz is the tensor's principal value of largest size. A coupling is the size of eQVzz/h, for the isotope's tabulated quadrupole moment Q (Stone, IAEA, INDC(NDS)-0833, 2021). A site's number counts its element's sites in the structure's order.", "Spin–orbit coupling is left out, which can move the gradients at and beside Ta. In our tests it moved some heavy elements' by next to nothing, and Bi's in Bi₂Se₃ by over half."], "caution": "Some of these results are doubtful; see the notes after them.", "structure": {"cell": {"a": 9.736, "b": 5.623, "c": 11.722, "beta": 106.08}, "sites": [["Ti", "8f", 0.1158, 0.0791, 0.0976], ["Ti", "8f", 0.2154, 0.0855, 0.4023], ["Ta", "8f", 0.0532, 0.4148, 0.904], ["C", "4c", 0.25, 0.25, 0], ["C", "8f", 0.084, 0.2479, 0.5], ["S", "4e", 0, 0.9217, 0.25], ["S", "8f", 0.1692, 0.4142, 0.2501]], "relaxed_in": "r²SCAN", "starting_structure": "a calculated one from the Open Quantum Materials Database"}, "values": {"sites": {"Ti1": {"Vzz_1e21_V_per_m2": 0.92, "asymmetry": 0.13, "Vzz_axis": "at 49° to its shortest bond (to C)", "isotope": "49Ti", "quadrupole_coupling_size_MHz": 5.49, "highest_NQR_line_MHz": 1.18}, "Ti2": {"Vzz_1e21_V_per_m2": 0.91, "asymmetry": 0.09, "Vzz_axis": "at 49° to its shortest bond (to C)", "isotope": "49Ti", "quadrupole_coupling_size_MHz": 5.42, "highest_NQR_line_MHz": 1.16}, "Ta": {"Vzz_1e21_V_per_m2": 6.64, "asymmetry": 0.09, "isotope": "181Ta", "quadrupole_coupling_size_MHz": 509, "highest_NQR_line_MHz": 109}, "C1": {"Vzz_1e21_V_per_m2": -0.8, "asymmetry": 0.59}, "C2": {"Vzz_1e21_V_per_m2": 0.49, "asymmetry": 0.28}, "S1": {"Vzz_1e21_V_per_m2": 2.68, "asymmetry": 0.77, "isotope": "33S", "quadrupole_coupling_size_MHz": 4.5, "highest_NQR_line_MHz": 2.47}, "S2": {"Vzz_1e21_V_per_m2": 2.7, "asymmetry": 0.73, "isotope": "33S", "quadrupole_coupling_size_MHz": 4.53, "highest_NQR_line_MHz": 2.45}}}, "ground_state": {"method": "r²SCAN", "program": "dft", "energy_above_hull_meV_per_atom": 0, "magnetic_order": "none"}, "notes_on_the_results": {"notes": ["At Ta, C1, C2, S1 and S2, a coarser mesh of k-points may change the gradient by up to a quarter, or by 0.04 × 10²¹ V/m² where it is small."]}, "run_times": {"this_property": ["r²SCAN single point with electric field gradients, 2 runs (24 atoms): 22 s (288 k-points) and 48 s (640 k-points) on 16 vCPUs (AMD EPYC)."]}}